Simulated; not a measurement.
{"series": "SiH2I2* → SiHI2* + H* on NiSi(111)", "what_changes": "the layer that covers the face", "about": "These values are gathered from the members' own records, and the series may have further members that aren't given here. A pair of members is compared in the methods that have both. The methods disagree on it if two put it in opposite orders, each by more than any stated margin, and it's otherwise too close to tell if one is within that margin. Signs are counted likewise. A percentage is null where the mean size is within the margin. Agreement between methods doesn't show that they're right.", "quantities": [{"quantity": "the top above the free molecule, in eV", "methods_and_checks": ["Plane-wave PAW DFT. rev-vdW-DF2 made the structures and vibrations, from starts that learned potentials proposed, and r²SCAN+rVV10, optB88-vdW and RPBE are single points on those structures. optB88-vdW is close kin to rev-vdW-DF2, so their agreement shows little. RPBE has no dispersion, so it binds large fragments too weakly, to the slab and to each other. A star marks what is adsorbed. Energies are electronic, with no zero-point energy unless they say so. PET-MAD ran with D3 dispersion. A covered cell keeps its whole layer, and no barrier to getting through that is counted. Against 15 barriers of small molecules on Ru, Rh, Ir and NiAl, derived from measurements (three are those of functionals that match molecular beams, one of them RPBE), the mean absolute error was 0.41 eV (46% of the mean size) in rev-vdW-DF2, 0.50 (55%) in r²SCAN+rVV10, 0.35 (39%) in optB88-vdW and 0.16 (18%) in RPBE. On average rev-vdW-DF2 put the 7 from the gas 0.56 eV (77%) too low, the 5 splittings on the surface 0.29 eV (31%) too low and the 3 recombinations 0.28 eV (22%) too high. In rev-vdW-DF2, 29 differences between them of over 0.2 eV (0.87 on average) were 58% off, and 86% had the right sign. So rev-vdW-DF2 missed our pass mark (0.2 eV and 25%, with differences under 50% off and 85% right in sign). RPBE met it. Trends between faces are barely tested. No measured case had a halogen, a precursor or a large ligand, or was on Mo or a silicide. That check is of clean faces. Among spectators only two values were checked, water's binding among O on Ru and CO's barrier to burning among O on Rh (with 0.44 of a layer, against the measured 0.5), and the mean absolute error was 0.18 eV (20% of the mean size) in rev-vdW-DF2, 0.33 (37%) in r²SCAN+rVV10, 0.18 (21%) in optB88-vdW and 0.27 (30%) in RPBE. These are too few for a pass."], "members": [{"member": "iPr-dad*, 1 in the cell, or 0.6 a nm² (iPr-dad is 1,4-diisopropyl-1,4-diazabutadiene, C8H16N2)", "note": "Its own record lists doubts.", "rev-vdW-DF2": -0.77, "r²SCAN+rVV10": -0.84, "optB88-vdW": -0.72, "RPBE": 0.67}, {"member": "iPr-amd*, 2 in the cell, or 1.3 a nm² (iPr-amd is N,N'-diisopropylacetamidinate, C8H17N2)", "note": "Its own record lists doubts.", "rev-vdW-DF2": -0.51, "r²SCAN+rVV10": -0.75, "optB88-vdW": -0.57, "RPBE": 1.37}, {"member": "CH2CHCH2*, 2 in the cell, or 1.7 a nm²", "note": "On the lowest proposed path DFT found no saddle, and its start relaxed straight to the products. Its own record lists doubts.", "r²SCAN+rVV10": -0.93, "optB88-vdW": -0.77, "RPBE": 0.25}, {"member": "(Cp)*, 3 in the cell, or 1.9 a nm² (Cp is cyclopentadienyl, C5H5)", "note": "On the lowest proposed path DFT found no saddle, and its start relaxed straight to the products. Its own record lists doubts.", "r²SCAN+rVV10": -1.1, "optB88-vdW": -0.96, "RPBE": 0.19}, {"member": "(EtCp)*, 3 in the cell, or 1.9 a nm² (EtCp is ethylcyclopentadienyl, C7H9)", "note": "Its own record lists doubts.", "rev-vdW-DF2": -0.97, "r²SCAN+rVV10": -1.11, "optB88-vdW": -0.9, "RPBE": 0.36}, {"member": "Me-amd*, 3 in the cell, or 1.9 a nm² (Me-amd is N,N'-dimethylacetamidinate, C4H9N2)", "note": "On the lowest proposed path DFT couldn't converge this step's saddle, so the barrier is only an estimate, which may be too high or too low. Its own record lists doubts. ", "rev-vdW-DF2": -0.47, "r²SCAN+rVV10": -0.58, "optB88-vdW": -0.47, "RPBE": 0.96}, {"member": "dmap*, 3 in the cell, or 1.9 a nm² (dmap is 1-dimethylamino-2-propoxide, C5H12NO)", "note": "Its own record lists doubts. ", "rev-vdW-DF2": -0.81, "r²SCAN+rVV10": -0.96, "optB88-vdW": -0.92, "RPBE": 0.3}, {"member": "PF3*, 3 in the cell, or 2.6 a nm²", "note": "Its own record lists doubts. ", "r²SCAN+rVV10": 0.06, "optB88-vdW": 0.04, "RPBE": 1.46}, {"member": "Si*, 3 in the cell, or 2.6 a nm²", "note": "The reactants are still whole on both sides of this saddle, so it only changes how they're bound. Its own record lists doubts.", "rev-vdW-DF2": -0.27, "r²SCAN+rVV10": -0.21, "optB88-vdW": -0.29, "RPBE": 0.78}, {"member": "I*, 6 in the cell, or 5.2 a nm²", "note": "Its own record lists doubts. ", "rev-vdW-DF2": 0.3, "r²SCAN+rVV10": 0.36, "optB88-vdW": 0.34, "RPBE": 1.97}, {"member": "Cl*, 8 in the cell, or 6.9 a nm²", "note": "Its own record lists doubts.", "rev-vdW-DF2": 0.33, "r²SCAN+rVV10": 0.34, "optB88-vdW": 0.36, "RPBE": 2.02}, {"member": "CO*, 10 in the cell, or 8.6 a nm²", "note": "Its own record lists doubts. ", "rev-vdW-DF2": 1.45, "r²SCAN+rVV10": 1.51, "optB88-vdW": 1.42, "RPBE": 3.25}]}]}